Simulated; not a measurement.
{"formula": "Na2MnN2", "space_group": "Ibam", "property": "magnetic ground state among collinear orders", "method": {"name": "r²SCAN", "program": "dft", "known_error": "On insulators without a U in our tests, it told rightly whether a magnet has a net moment or is an antiferromagnet in 124 of 135, missed measured ordered moments by 0.4 μB on average, and gave an order to 9 of 22 that really have none. Its competing phases and elements may have used any of our builds. Put on one zero, their energies agreed within 0.13 meV per atom in nine of ten, but about one magnetic run in fifty ended in another state."}, "notes": ["The moments are spins alone, and a site's is that within a sphere whose radius is about 0.4 of its atom's shortest bond."], "caution": "Some of these results are doubtful; see the notes after them.", "values": {"magnetic_order": "antiferromagnetic", "kind_of_order_is_decided_in_this_method": true, "net_moment_μB_per_formula_unit": 0.0, "site_moments_μB": {"Mn": [1.7, -1.7]}, "list_of_orders": [{"order": "the ground state's order (spins opposed in all of the Mn–Mn pairs at 2.49 Å, all at 5.48 Å and half at 5.50 Å)", "energy_meV_per_magnetic_atom": -413}, {"order": "spins opposed in all of the Mn–Mn pairs at 2.49 Å, none at 5.48 Å and none at 5.50 Å", "energy_meV_per_magnetic_atom": -413}, {"order": "spins opposed in all of the Mn–Mn pairs at 2.49 Å, none at 5.48 Å and all at 5.50 Å", "energy_meV_per_magnetic_atom": -412}, {"order": "spins opposed in half of the Mn–Mn pairs at 2.49 Å, all at 5.48 Å and half at 5.50 Å", "energy_meV_per_magnetic_atom": -44}, {"order": "parallel spins (0.9 μB on Mn)", "energy_meV_per_magnetic_atom": 0}]}, "structure": {"cell": {"a": 5.477, "b": 9.533, "c": 4.973}, "sites": [["Na", "8j", 0.1201, 0.3431, 0], ["Mn", "4a", 0, 0, 0.25], ["N", "8j", 0.1819, 0.096, 0]], "relaxed_in": "r²SCAN", "starting_structure": "a calculated one from the Alexandria database"}, "ground_state": {"method": "r²SCAN", "program": "dft", "energy_above_hull_meV_per_atom": 0}, "notes_on_the_results": {"notes": ["By their coarse meshes of k-points, the list's energies can be several meV off.", "Spins are opposed in all of the Mn–Mn pairs at 2.49 Å.", "This is the lowest state found from 23 collinear starts. The list's distances and energies, per Mn, are from rougher runs with fewer k-points, on one structure close to the final one. With the two compared states relaxed and with the full k-points, this state lies 316 meV per Mn below parallel spins. The list leaves out further states, from +2.1 up. In the list, the states at −44 and 0 are metals.", "Without a U, the gap in r²SCAN of a compound with moments on an open d shell can be several times too narrow."]}}